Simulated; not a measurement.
{"formula": "Ba3SrGa3", "space_group": "P6_3/mmc", "property": "electric field gradients and quadrupole couplings", "method": {"name": "r²SCAN", "program": "dft", "known_error": "In our tests on 74 crystals, 83 quadrupole couplings of various elements lay typically 10% from the measured ones, and within 25% four times in five, though small ones can be far off."}, "notes": ["The gradients are for atoms at rest. Vzz is the tensor's principal value of largest size. A coupling is the size of eQVzz/h, for the isotope's tabulated quadrupole moment Q (Stone, IAEA, INDC(NDS)-0833, 2021). A site's number counts its element's sites in the structure's order."], "caution": "Some of these results are doubtful; see the notes after them.", "values": {"sites": {"Ba1": {"Vzz_1e21_V_per_m2": 4.52, "asymmetry": 0.0, "isotope": "137Ba", "quadrupole_coupling_size_MHz": 25.8, "highest_NQR_line_MHz": 12.9}, "Ba2": {"Vzz_1e21_V_per_m2": 2.75, "asymmetry": 0.0, "isotope": "137Ba", "quadrupole_coupling_size_MHz": 15.7, "highest_NQR_line_MHz": 7.86}, "Sr": {"Vzz_1e21_V_per_m2": 2.71, "asymmetry": 0.0, "isotope": "87Sr", "quadrupole_coupling_size_MHz": 20.0, "highest_NQR_line_MHz": 3.34}, "Ga1": {"Vzz_1e21_V_per_m2": -6.84, "asymmetry": 0.0, "Vzz_axis": "along c (towards a neighbouring Ga)", "isotope": "69Ga", "quadrupole_coupling_size_MHz": 28.3, "highest_NQR_line_MHz": 14.1}, "Ga2": {"Vzz_1e21_V_per_m2": -2.45, "asymmetry": 0.0, "Vzz_axis": "along c (towards a neighbouring Ga)", "isotope": "69Ga", "quadrupole_coupling_size_MHz": 10.1, "highest_NQR_line_MHz": 5.07}}}, "structure": {"cell": {"a": 5.827, "c": 16.527}, "sites": [["Ba", "2b", 0, 0, 0.25], ["Ba", "4f", "1/3", "2/3", 0.6129], ["Sr", "2a", 0, 0, 0], ["Ga", "2c", "1/3", "2/3", 0.25], ["Ga", "4f", "1/3", "2/3", 0.0992]], "relaxed_in": "r²SCAN", "starting_structure": "a calculated one from the Alexandria database"}, "ground_state": {"method": "r²SCAN", "program": "dft", "energy_above_hull_meV_per_atom": 17, "magnetic_order": "none"}, "notes_on_the_results": {"notes": ["By Löwdin's projections, Ga1's p orbital along the axis of Vzz holds 0.78 electrons, and the two across it 0.74 each on average; Ga2's p orbital along the axis of Vzz holds 0.77 electrons, and the two across it 0.77 each on average. These counts move charge from anions to cations, so they compare only between sites with like neighbours, and to about 0.03 electron. In our tests an imbalance of under 0.2 electron followed the gradient poorly.", "At Ba1, Ba2 and Sr, a coarser mesh of k-points may change the gradient by up to a quarter, or by 0.04 × 10²¹ V/m² where it is small."]}, "run_times": {"this_property": ["r²SCAN single point with electric field gradients (14 atoms, 484 k-points): 16 s on 16 vCPUs (AMD EPYC).", "r²SCAN single point with electric field gradients (14 atoms, 243 k-points): 27 s on 4 vCPUs (AMD EPYC).", "r²SCAN single point (14 atoms, 243 k-points): 45 s on 4 vCPUs (AMD EPYC).", "Together these used 9.1 vCPU-minutes."]}}